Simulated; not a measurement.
{"material": "amorphous B₀.₉Si₀.₁O₁.₅₅ on 4H-SiC", "family": "amorphous insulators on GaN and silicon carbide", "design": {"channel": "4H-SiC", "host": "B", "guest": "Si", "share": 0.1, "nitrogen": 0}, "what": "band alignment of amorphous B₀.₉Si₀.₁O₁.₅₅ on 4H-SiC(0001)", "method": "The line-up is the mean of 10 stacks in r²SCAN, and the insulator's edges are the median of 6 vibrating cells in dielectric-dependent PBE0. All were quenched with the learned potential PET-MAD. The channel's edges are HSE06's, with spin–orbit coupling. The code is our DFT code, but for the channel's lattice and spin–orbit shift and the permittivity, which are VASP's. The interfaces are abrupt, with no interlayer. A stack has a gap if r²SCAN gives it over 0.3 eV at its one k-point. The others are averaged in, and the barriers are unsound if they are the majority. The optical permittivity is from r²SCAN in VASP.", "check_against_measurements": {"summary": "Barriers for holes were compared with 18 photoemission values from three groups, mostly of simple oxides on GaN. A change of insulator within one group's values was 0.63 eV off, against 1.03 eV for predicting no change, but among the metal oxides alone it was hardly better than predicting no change. Barriers for electrons failed the same check (1.6 eV off, no better than no change), and oxynitrides, the interface's own dipole and the other properties are unchecked.", "properties": {"barrier for holes": {"bar": "missed, with an error in a change of 0.63 eV, where 0.5 was allowed and predicting no change gives 1.03", "least_change_taken_as_resolved": "0.65 eV"}}, "failed": {"barrier for electrons": "an error in a change of 1.63 eV, against a bar of 0.50 and 1.60 for predicting no change"}}, "known_limit": "Against 12 measured cases on GaN and SiC, ten of this method's conduction edges were within about 0.8 eV, as often high as low. MgO's was about 3 eV too low, and that of an oxide of Al and Ti 1.5 eV too high. So a change in the barrier for electrons between insulators was no better than predicting none.", "caveats": ["By our own rule, a cell is partly crystallised if its cations' strongest Bragg peak is over half a perfect crystal's. Glassy ones have 0.15 to 0.4 of it, and some lie between.", "The hybrid's gaps of these glasses can miss those of real films by about 2 eV either way. Silica's is 9.9 eV against a measured 8.9 (Afanas'ev and Stesmans, 2000), and MgO's barriers on GaN are 2.3 eV for holes and 0.1 for electrons, against a measured 1.2 and 2.8 (Supardan and colleagues, 2019)."], "percent_of_stacks_with_a_gap": 90.0, "channel_gap_ev": 3.137, "values": {"electron_barrier_ev": 3.756, "hole_barrier_ev": 3.758, "insulator_gap_ev": 10.652, "density_g_cm3": 1.567, "optical_permittivity": 1.916}, "standard_errors_of_sampling": {"electron_barrier_ev": 0.242, "hole_barrier_ev": 0.242, "insulator_gap_ev": 0.059, "density_g_cm3": 0.013, "optical_permittivity": 0.009}, "partly_crystallised_but_counted_with_the_rest": {"stacks": "0 of 10", "cells_of_the_glass": "0 of 6"}, "definitions": "The barrier for holes is the channel's valence edge less the insulator's, and that for electrons is the insulator's conduction edge less the channel's. By our own rule, the glass's valence edge passes over one filled level for every 20 anions, which in oxides usually puts it 0.2 to 0.7 eV under the highest, and with nitrogen can put it further. Its conduction edge passes over up to as many empty levels that are spread over fewer than ten atoms.", "run_times": ["r²SCAN and HSE06 on the channel's crystal in our DFT code (8 atoms): 8 s on 16 vCPUs (Intel Xeon).", "melt, quench and vibrations of the glass with PET-MAD, 6 runs (130 atoms): 2,673 to 3,858 s each on 4 vCPUs (AMD EPYC).", "r²SCAN relaxation of the glass in our DFT code, 6 runs (130 atoms): 301 to 851 s each on 16 vCPUs (AMD EPYC).", "levels of the glass in our DFT code, once with HSE06 and twice with dielectric-dependent PBE0, 6 runs (130 atoms): 257 to 444 s each on 16 vCPUs (AMD EPYC).", "melt and quench of the insulator on the channel with PET-MAD, 10 runs (300 atoms): 633 to 1,899 s each on 16 vCPUs (AMD EPYC, Intel Xeon).", "r²SCAN relaxation of the stack in our DFT code, 10 runs (396 atoms): 309 to 630 s each on 16 vCPUs (Intel Xeon)."]}